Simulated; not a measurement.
{"series": "Ni(EtCp)2* → Ni(EtCp)* + (EtCp)* (EtCp is ethylcyclopentadienyl, C7H9), on the clean faces of conductors", "what_changes": "the face", "about": "These values are gathered from the members' own records, and the series may have further members that aren't given here. A pair of members is compared in the methods that have both. The methods disagree on it if two put it in opposite orders, each by more than any stated margin, and it's otherwise too close to tell if one is within that margin. Signs are counted likewise. A percentage is null where the mean size is within the margin. Agreement between methods doesn't show that they're right.", "quantities": [{"quantity": "the reaction's energy, in eV", "methods_and_checks": ["Plane-wave PAW DFT. rev-vdW-DF2 made the structures and vibrations, from starts that learned potentials proposed, and r²SCAN+rVV10, optB88-vdW and RPBE are single points on those structures. optB88-vdW is close kin to rev-vdW-DF2, so their agreement shows little, and RPBE has no dispersion, so it binds large fragments too weakly. A star marks what is adsorbed. Each fragment is alone in its cell on a clean face, where a film that grows is crowded and rough. Energies are electronic, with no zero-point energy unless they say so. Against 9 binding energies of H, O and small molecules on Ru, Rh and Ir, derived from measurements, the mean absolute error was 0.33 eV (29% of the mean size) in rev-vdW-DF2, 0.49 (43%) in r²SCAN+rVV10, 0.33 (29%) in optB88-vdW and 0.29 (25%) in RPBE. In rev-vdW-DF2, all of them were too strong. RPBE's error is mostly that of NH₃ and two alkanes, which it binds too weakly or not at all. In rev-vdW-DF2, 7 differences between them of over 0.2 eV (0.61 on average) were 25% off, and 100% had the right sign. So rev-vdW-DF2 missed our pass mark (0.2 eV and 25%, with differences under 50% off and 85% right in sign). Trends between faces are barely tested. No measured case had a halogen, a precursor or a large ligand, or was on Mo or a compound. In all 26 whole reactions that were checked against tabulated enthalpies (of metal halides, carbonyls and RuO₄), all four methods put the way from the gaseous precursor to the film too far uphill, by a mean 1.6 to 1.9 eV a molecule (47% to 57% of the mean size). Their spread doesn't show this error, and how it's shared among the steps is unknown."], "members": [{"member": "Ni(111)", "note": "Ni(EtCp)2* is taken as it lands from the gas, with no full bond from its Ni to the slab. A form with one may be much lower, and may be the one in which it lands on another face.", "rev-vdW-DF2": -1.78, "r²SCAN+rVV10": -1.74, "optB88-vdW": -1.75, "RPBE": -1.42}, {"member": "NiAl(100)", "note": "Ni(EtCp)2* is taken as it lands from the gas, with no full bond from its Ni to the slab. A form with one may be much lower, and may be the one in which it lands on another face.", "rev-vdW-DF2": -3.6, "r²SCAN+rVV10": -3.77, "optB88-vdW": -3.6, "RPBE": -3.25}, {"member": "NiAl(110)", "note": "Ni(EtCp)2* is taken as it lands from the gas, with no full bond from its Ni to the slab. A form with one may be much lower, and may be the one in which it lands on another face.", "rev-vdW-DF2": -1.71, "r²SCAN+rVV10": -1.71, "optB88-vdW": -1.54, "RPBE": -0.74}, {"member": "NiSi(010)", "note": "Ni(EtCp)2* is taken as it lands from the gas, with no full bond from its Ni to the slab. A form with one may be much lower, and may be the one in which it lands on another face. ", "rev-vdW-DF2": -2.55, "r²SCAN+rVV10": -2.9, "optB88-vdW": -2.29, "RPBE": -1.6}, {"member": "NiSi(111)", "note": "Ni(EtCp)2* is taken as it lands from the gas, with no full bond from its Ni to the slab. A form with one may be much lower, and may be the one in which it lands on another face.", "rev-vdW-DF2": -2.84, "r²SCAN+rVV10": -3.13, "optB88-vdW": -2.74, "RPBE": -2.06}, {"member": "NiSi₂(111)", "note": "Ni(EtCp)2* is taken as it lands from the gas, with no full bond from its Ni to the slab. A form with one may be much lower, and may be the one in which it lands on another face.", "rev-vdW-DF2": -1.87, "r²SCAN+rVV10": -1.85, "optB88-vdW": -1.85, "RPBE": -1.41}, {"member": "Ni₂Al₃(10-11)", "note": "Ni(EtCp)2* is taken as it lands from the gas, with no full bond from its Ni to the slab. A form with one may be much lower, and may be the one in which it lands on another face.", "rev-vdW-DF2": -3.23, "r²SCAN+rVV10": -3.41, "optB88-vdW": -3.24, "RPBE": -2.78}, {"member": "δ-Ni₂Si(100)", "note": "Ni(EtCp)2* is taken as it lands from the gas, with no full bond from its Ni to the slab. A form with one may be much lower, and may be the one in which it lands on another face.", "rev-vdW-DF2": -2.55, "r²SCAN+rVV10": -2.76, "optB88-vdW": -2.36, "RPBE": -1.74}], "agreement": {"margin": 0.05, "all methods but RPBE": {"on_each_member's_sign": {"agree": 8, "disagree": 0}, "on_each_pair's_order": {"agree": 26, "disagree": 1, "too_close_to_tell": 1}}, "all methods": {"on_each_member's_sign": {"agree": 8, "disagree": 0}, "on_each_pair's_order": {"agree": 25, "disagree": 1, "too_close_to_tell": 2}}, "r²SCAN+rVV10 against rev-vdW-DF2": {"on_each_member's_sign": {"agree": 8, "disagree": 0}, "on_each_pair's_order": {"agree": 26, "disagree": 0, "too_close_to_tell": 2}, "mean_difference": -0.143, "mean_absolute_difference_as_percent_of_the_mean_size": 6.3, "mean_absolute_difference_in_changes_between_members_as_percent_of_their_mean_size": 21.0}, "optB88-vdW against rev-vdW-DF2": {"on_each_member's_sign": {"agree": 8, "disagree": 0}, "on_each_pair's_order": {"agree": 27, "disagree": 0, "too_close_to_tell": 1}, "mean_difference": 0.095, "mean_absolute_difference_as_percent_of_the_mean_size": 3.9, "mean_absolute_difference_in_changes_between_members_as_percent_of_their_mean_size": 14.4}, "RPBE against rev-vdW-DF2": {"on_each_member's_sign": {"agree": 8, "disagree": 0}, "on_each_pair's_order": {"agree": 26, "disagree": 0, "too_close_to_tell": 2}, "mean_difference": 0.641, "mean_absolute_difference_as_percent_of_the_mean_size": 25.5, "mean_absolute_difference_in_changes_between_members_as_percent_of_their_mean_size": 37.2}}}, {"quantity": "the barrier, as the rise from the reactants to the highest of them, the top and the products, in eV", "methods_and_checks": ["Plane-wave PAW DFT. rev-vdW-DF2 made the structures and vibrations, from starts that learned potentials proposed, and r²SCAN+rVV10, optB88-vdW and RPBE are single points on those structures. optB88-vdW is close kin to rev-vdW-DF2, so their agreement shows little, and RPBE has no dispersion, so it binds large fragments too weakly. A star marks what is adsorbed. Each fragment is alone in its cell on a clean face, where a film that grows is crowded and rough. Energies are electronic, with no zero-point energy unless they say so. Against 15 barriers of small molecules on Ru, Rh, Ir and NiAl, derived from measurements (three are those of functionals that match molecular beams, one of them RPBE), the mean absolute error was 0.41 eV (46% of the mean size) in rev-vdW-DF2, 0.50 (55%) in r²SCAN+rVV10, 0.35 (39%) in optB88-vdW and 0.16 (18%) in RPBE. On average rev-vdW-DF2 put the 7 from the gas 0.56 eV (77%) too low, the 5 splittings on the surface 0.29 eV (31%) too low and the 3 recombinations 0.28 eV (22%) too high. In rev-vdW-DF2, 29 differences between them of over 0.2 eV (0.87 on average) were 58% off, and 86% had the right sign. So rev-vdW-DF2 missed our pass mark (0.2 eV and 25%, with differences under 50% off and 85% right in sign). RPBE met it. Trends between faces are barely tested. No measured case had a halogen, a precursor or a large ligand, or was on Mo or a silicide. In all 26 whole reactions that were checked against tabulated enthalpies (of metal halides, carbonyls and RuO₄), all four methods put the way from the gaseous precursor to the film too far uphill, by a mean 1.6 to 1.9 eV a molecule (47% to 57% of the mean size). Their spread doesn't show this error, and how it's shared among the steps is unknown."], "members": [{"member": "Ni(111)", "note": "On the lowest proposed path DFT couldn't converge this step's saddle, so the barrier is only an estimate, which may be too high or too low. Ni(EtCp)2* is taken as it lands from the gas, with no full bond from its Ni to the slab. A form with one may be much lower, and may be the one in which it lands on another face.", "rev-vdW-DF2": 0.51, "r²SCAN+rVV10": 0.47, "optB88-vdW": 0.6, "RPBE": 1.02}, {"member": "NiAl(100)", "note": "Ni(EtCp)2* is taken as it lands from the gas, with no full bond from its Ni to the slab. A form with one may be much lower, and may be the one in which it lands on another face.", "rev-vdW-DF2": 0.37, "r²SCAN+rVV10": 0.0, "optB88-vdW": 0.33, "RPBE": 0.58}, {"member": "NiAl(110)", "note": "The saddle's mode hardly changes the reacting Ni–C distance, so it's mainly another motion, such as a turn, a slide or an approach to the slab. Ni(EtCp)2* is taken as it lands from the gas, with no full bond from its Ni to the slab. A form with one may be much lower, and may be the one in which it lands on another face.", "rev-vdW-DF2": 0.75, "r²SCAN+rVV10": 0.88, "optB88-vdW": 0.78, "RPBE": 1.16}, {"member": "NiSi(010)", "note": "The reactants are still whole on both sides of this saddle, so it only changes how they're bound. Ni(EtCp)2* is taken as it lands from the gas, with no full bond from its Ni to the slab. A form with one may be much lower, and may be the one in which it lands on another face. ", "rev-vdW-DF2": 1.26, "r²SCAN+rVV10": 1.38, "optB88-vdW": 1.28, "RPBE": 1.54}, {"member": "NiSi(111)", "note": "On the lowest proposed path DFT couldn't converge this step's saddle, so the barrier is only an estimate, which may be too high or too low. Ni(EtCp)2* is taken as it lands from the gas, with no full bond from its Ni to the slab. A form with one may be much lower, and may be the one in which it lands on another face.", "r²SCAN+rVV10": 0.49, "optB88-vdW": 0.78, "RPBE": 1.32}, {"member": "NiSi₂(111)", "note": "On the lowest proposed path DFT couldn't converge this step's saddle, so the barrier is only an estimate, which may be too high or too low. Ni(EtCp)2* is taken as it lands from the gas, with no full bond from its Ni to the slab. A form with one may be much lower, and may be the one in which it lands on another face. ", "rev-vdW-DF2": 0.8, "r²SCAN+rVV10": 0.81, "optB88-vdW": 0.73, "RPBE": 0.77}, {"member": "Ni₂Al₃(10-11)", "note": "The saddle's mode hardly changes the reacting Ni–C distance, so it's mainly another motion, such as a turn, a slide or an approach to the slab. Ni(EtCp)2* is taken as it lands from the gas, with no full bond from its Ni to the slab. A form with one may be much lower, and may be the one in which it lands on another face. The top has a moment in r²SCAN+rVV10 that differs from rev-vdW-DF2's by over 2 μB, so that energy may include the slab's own magnetism.", "rev-vdW-DF2": 0.87, "r²SCAN+rVV10": 0.73, "optB88-vdW": 0.87, "RPBE": 1.15}, {"member": "δ-Ni₂Si(100)", "note": "On the lowest proposed path DFT couldn't converge this step's saddle, so the barrier is only an estimate, which may be too high or too low. Ni(EtCp)2* is taken as it lands from the gas, with no full bond from its Ni to the slab. A form with one may be much lower, and may be the one in which it lands on another face. ", "rev-vdW-DF2": 0.74, "r²SCAN+rVV10": 0.74, "optB88-vdW": 0.83, "RPBE": 1.31}]}]}